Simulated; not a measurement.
{"formula": "FrK2VO4", "space_group": "I-42m", "property": "Bader charges", "method": {"name": "r²SCAN+U (U = 1 eV on V), with Bader's analysis of the density", "program": "our DFT code", "known_error": "In our tests on over 100 crystals, our DFT code's and VASP's mean charges of an element differed by 0.01 e in the median, and by about 0.3 e at most, in perchlorates, where our DFT code's match a calculation with all the electrons."}, "notes": ["A Bader charge is not an oxidation state: in a salt it's usually smaller, and in an alloy it also counts how the atoms share the space.", "Our own script averages the atoms' charges, and gives any maximum of the density on a bond between two like atoms of a non-metal or metalloid to those atoms.", "The values leave out spin–orbit coupling.", "The remaining notes are on the crystal's structure and ground state.", "Nearly all the compounds of Fr from which the hull is built are copies of like elements' compounds, so a missing competing phase is likelier than usual.", "In our tests on oxides, the gap in r²SCAN with a U missed measured ones by 0.5 eV on average, and was about as often too wide as too narrow."], "structure": {"cell": {"a": 6.417, "c": 7.953}, "sites": [["Fr", "2a", 0, 0, 0], ["K", "4d", 0, 0.5, 0.25], ["V", "2b", 0, 0, 0.5], ["O", "8i", 0.1557, 0.1557, 0.3764]], "relaxed_in": "r²SCAN+U (U = 1 eV on V)", "starting_structure": "a guess, made by putting other elements into another crystal's structure, with its cell estimated from like compounds, by learned potentials and a fit to DFT's volumes"}, "values": {"mean_charges_e": {"Fr": 0.88, "K": 0.85, "V": 2.24, "O": -1.2}, "mean_basin_volumes_Å3": {"Fr": 38.8, "K": 20.3, "V": 7.8, "O": 19.1}}, "ground_state": {"method": "r²SCAN+U", "program": "our DFT code", "energy_above_hull_meV_per_atom": 17, "magnetic_order": "none"}, "run_times": {"this_property": ["Our DFT code, r²SCAN+U single point with Bader charges (8 atoms, 6×6×6 k-mesh): 17 s on 4 vCPUs (Intel Xeon)."]}}